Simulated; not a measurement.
{"formula": "ZrTaPd4", "space_group": "Cmmm", "property": "optical response and colour of a metal", "method": {"name": "r²SCAN", "program": "dft", "known_error": "In our tests on 21 metals, its reflectance near 633 nm missed the measured one by 4 percentage points in the median, but by 19 to 28 in copper, TiN and AuAl₂, and in an earlier test by 38 in VN."}, "notes": ["The spectrum is that of independent particles, without local fields or spin–orbit coupling. The free electrons' damping isn't calculated, but taken as 0.1 eV. The transitions between bands are smeared by 0.1 eV, and their lifetimes, which would smooth peaks and dips, are left out.", "A reflectance is a flat surface's at normal incidence, and the colour is that of its mirror reflection in daylight. They and ε are means over polarisations. The film is free-standing and has that mean ε, and the sunlight is AM1.5G. The sphere is far smaller than the wavelength, and a value for a range is a mean over photon energy.", "The lowest plasmon is taken as the first energy at which ε₁ rises through zero with an ε₂ under 2, or under 5 if that zero is sharp. The strongest peak of energy loss can lie far higher. Over 8 eV ε₁ often grazes zero, so the plasmon can be many eV wide, and another zero could have counted. Its energy hasn't been tested against measurement."], "values": {"unscreened_plasma_energy_of_free_electrons_eV": 4.25, "least_unscreened_plasma_energy_over_polarisations_eV": 3.81, "polarisation_of_plasmon_and_onset": "along a", "lowest_plasmon_eV": 11.21, "interband_onset_eV": null, "reflectance_percent": {"450 nm": 47, "550 nm": 44, "633 nm": 41, "650 nm": 40}, "permittivity_at_633_nm": {"ε1": 14, "ε2": 11}, "interband_ε2": {"0.5 eV": 32, "0.75 eV": 25, "1 eV": 18, "1.25 eV": 12, "1.5 eV": 9.3, "2 eV": 11, "3 eV": 21, "5 eV": 12}, "colour_CIELAB": {"L*": 72, "a*": -2, "b*": -3, "C*": 4}, "sunlight_absorbed_by_an_opaque_piece_percent": 52, "daylight_through_a_10_nm_film_percent": 27, "width_of_hyperbolic_range_eV": 0.0, "absorption_of_a_small_sphere_in_water_um2_per_um3": {"400 to 700 nm": 7.8, "700 to 1350 nm": 7.4}, "mean_interband_ε2_from_800_to_2500_nm": 18}, "structure": {"cell": {"a": 4.806, "b": 8.547, "c": 4.8}, "sites": [["Zr", "2a", 0, 0, 0], ["Ta", "2c", 0.5, 0, 0.5], ["Pd", "4i", 0, 0.3399, 0], ["Pd", "4j", 0, 0.1644, 0.5]], "relaxed_in": "r²SCAN", "starting_structure": "a calculated one from the Alexandria database"}, "ground_state": {"method": "r²SCAN", "program": "dft", "energy_above_hull_meV_per_atom": 63, "magnetic_order": "none"}, "notes_on_the_results": {"notes": ["The free electrons' plasma energy is 4.25 eV (4.5 along a, 3.8 along b and 4.4 along c). The plasmon is given for light polarised along a, where the crystal conducts best. That polarisation's ε₁ first rises through zero at 1.41 eV, but with an ε₂ of 11 that is too damped to count as a plasmon. The lowest zero that is sharp, or has little loss, is the plasmon at 11.21 eV.", "Up to 8 eV, the mean ε₂ of the transitions between bands has a local peak of 23 at 3.9 eV. For light polarised along a, the ε₂ of the transitions between bands is already over 1 at 0.3 eV, the lowest energy that is looked at, so no onset is given. A clear window, in which it stays under 1 just above the plasmon, is looked for only where the plasmon lies under 5 eV.", "At 633 nm, depending on the polarisation, it reflects 39% along a, 44% along b and 39% along c, a contrast of 6 points by the unrounded values.", "Between 0.5 and 5 eV, a small sphere of it in water absorbs with its most prominent peak at 1.36 eV, where its cross-section for each volume is 9.3 μm² per μm³ and ε is −1.4 + 12i for the polarisation that absorbs most. By 5 eV that cross-section has risen further, to 43. The sphere's plasmon needs ε₁ near −3.5 and a small ε₂.", "From 0.99 eV to 1.40 eV, ε₁ is negative for one polarisation and positive for another, and that is the widest of several such stretches. But to count as hyperbolic it has to be larger in size than ε₂ in both, and no such range is 0.05 eV wide. Within that stretch it comes nearest at 1.17 eV, where ε is −7.4 + 18i along a, 4.5 + 10i along b and −4.7 + 17i along c.", "The remaining notes are on the crystal's structure and ground state.", "The crystal's relaxation began in space group C2/m with 6 atoms in the primitive cell, and ended within 0.03 Å of the higher symmetry of space group Cmmm."]}, "run_times": {"this_property": ["r²SCAN single point with independent-particle optics (6 atoms, 600 k-points, 300-point k-mesh for the optics, 110 bands, k·p interpolation between the k-points): 86 s on 4 vCPUs (AMD EPYC)."]}}